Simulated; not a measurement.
{"material": "amorphous Ta₁O₂.₁₄N₀.₂₄ on InAlAs₂", "family": "amorphous insulators on silicon, germanium and other cubic channels", "design": {"channel": "InAlAs2", "host": "Ta", "guest": "Ta", "share": 0.5, "nitrogen": 0.1}, "what": "one periodic stack of amorphous Ta₁O₂.₁₄N₀.₂₄ and InAlAs₂(001), with two interfaces", "formula": "Al24In24Ta41As40N11O98", "method": "A stack is periodic, with two abrupt interfaces on InAlAs₂(001), and has no native oxide, interlayer, hydrogen or fixed charge. Both of the channel's faces end in Al and In. The insulator has just enough extra anions to take the electrons of the faces' cut bonds. The channel is an unstrained, ordered cell of eight atoms, and not a random alloy. The insulator was melted and quenched between the faces by the learned potential PET-MAD, with every mass set to 25 u, under restraints that keep the channel whole, its back bonds free of anions, the anions apart and the film unpolarised. Then r²SCAN relaxed it for up to about eight steps at one k-point, with the channel's inner planes held, and lined up the two sides by the potentials at their atoms. The insulator's edges are medians over 6 cells of the glass alone, which PET-MAD quenched and r²SCAN relaxed. They are from PBE0 with 1/ε∞ of exact exchange, in one snapshot of PET-MAD's zero-point and 300 K vibrations. The channel's edges are HSE06's at r²SCAN's lattice, with the valence edge raised as spin–orbit coupling raises r²SCAN's. The code is our DFT code, but for the channel's lattice and spin–orbit shift and the glass's ε∞, which are VASP's.", "check_against_measurements": {"summary": "This method failed its check, against internal photoemission from one group on 12 channels and photoemission from seven groups on silicon. Between channels, a change in the insulator's conduction edge over the channel's valence edge was 0.68 eV off (root mean square), where 0.5 was allowed and predicting no change gives 0.70. A change of insulator was 0.69 eV off for electrons, against 0.64, and 0.87 for holes, against 0.92. Without silica, both were about twice as far off as predicting no change. Against internal photoemission, the conduction edges of insulators other than silica lay 0.5 eV too low on silicon, on average, and 0.5 eV too high on germanium. Barriers for holes were 0.7 eV too high on average, and Al₂O₃'s and HfO₂'s on silicon 0.9 to 2.3 eV too high. Nine of the alloy channels weren't compared, SiGe among them. The channel's gap, which the barrier for electrons subtracts, is unchecked, as are the density, the permittivity and the bonds.", "properties": {}}, "caveats": ["The potential feels no long-range field, and it sets where the ions near the interface end up, and so the interface's dipole. Melting eight pairs again in r²SCAN moved their mean barriers by up to 0.7 eV, and the standard errors leave that out.", "A stack has a gap if r²SCAN gives it over 0.3 eV at its one k-point. The others are averaged in, and the mean is unsound if they are the majority.", "By our own rule, a cell is partly crystallised if its cations' strongest Bragg peak is over half a perfect crystal's. Glassy ones have 0.15 to 0.4 of it, and some lie between.", "The hybrid's gaps of these glasses can miss those of real films by about 2 eV either way. Silica's is 9.9 eV against a measured 8.9 (Afanas'ev and Stesmans, 2000)."], "this_stack": {"electron_barrier_ev": 0.871, "hole_barrier_ev": 2.549, "r2scan_gap_at_one_k_point_ev": 1.369}, "mean_of_all_stacks": {"electron_barrier_ev": 0.76, "hole_barrier_ev": 2.661, "percent_with_a_gap": 100.0}, "partly_crystallised": false, "strongest_bragg_peak_of_the_cations": 0.218, "mean_atom_of_the_channel_faces": {"bonds_to_insulator_anions": 2.25, "bonds_to_insulator_cations": 0.062, "bonds_along_the_face": 0.0, "share_with_under_four_bonds": 0.125}, "largest_force_left_ev_angstrom": 0.104, "quench_ps": 13.8, "structure_from_learned_potential": {"lattice_angstrom": [[11.771, 0.0, 0.0], [0.0, 11.771, 0.0], [0.0, 0.0, 33.409]], "sites_fractional": [["Al", 0.0272, 0.0415, 0.4606], ["In", 0.2423, 0.2556, 0.4496], ["Al", 0.0138, 0.546, 0.4494], ["In", 0.2565, 0.7642, 0.4208], ["Al", 0.5043, 0.0346, 0.4326], ["In", 0.7297, 0.2309, 0.445], ["Al", 0.5117, 0.4564, 0.4434], ["In", 0.7073, 0.7123, 0.4482], ["As", 0.1111, 0.3901, 0.4038], ["As", 0.3736, 0.1454, 0.3917], ["As", 0.1015, 0.8908, 0.3918], ["As", 0.3955, 0.6123, 0.3964], ["As", 0.6258, 0.3656, 0.3919], ["As", 0.8972, 0.1275, 0.4053], ["As", 0.6163, 0.8772, 0.4004], ["As", 0.8786, 0.6335, 0.4018], ["Al", 0.0017, 0.2562, 0.3568], ["In", 0.2517, 0.0031, 0.3512], ["Al", 0.9993, 0.7532, 0.3526], ["In", 0.2485, 0.4975, 0.3535], ["Al", 0.5006, 0.2518, 0.3501], ["In", 0.7605, 0.0019, 0.3565], ["Al", 0.5016, 0.7499, 0.3536], ["In", 0.7556, 0.5039, 0.3529], ["As", 0.1142, 0.125, 0.3083], ["As", 0.3858, 0.375, 0.3083], ["As", 0.1142, 0.625, 0.3083], ["As", 0.3858, 0.875, 0.3083], ["As", 0.6142, 0.125, 0.3083], ["As", 0.8858, 0.375, 0.3083], ["As", 0.6142, 0.625, 0.3083], ["As", 0.8858, 0.875, 0.3083], ["Al", 0.0, 0.0, 0.2642], ["In", 0.25, 0.25, 0.2642], ["Al", 0.0, 0.5, 0.2642], ["In", 0.25, 0.75, 0.2642], ["Al", 0.5, 0.0, 0.2642], ["In", 0.75, 0.25, 0.2642], ["Al", 0.5, 0.5, 0.2642], ["In", 0.75, 0.75, 0.2642], ["As", 0.1142, 0.375, 0.2202], ["As", 0.3858, 0.125, 0.2202], ["As", 0.1142, 0.875, 0.2202], ["As", 0.3858, 0.625, 0.2202], ["As", 0.6142, 0.375, 0.2202], ["As", 0.8858, 0.125, 0.2202], ["As", 0.6142, 0.875, 0.2202], ["As", 0.8858, 0.625, 0.2202], ["Al", 0.0, 0.25, 0.1762], ["In", 0.25, 0.0, 0.1762], ["Al", 0.0, 0.75, 0.1762], ["In", 0.25, 0.5, 0.1762], ["Al", 0.5, 0.25, 0.1762], ["In", 0.75, 0.0, 0.1762], ["Al", 0.5, 0.75, 0.1762], ["In", 0.75, 0.5, 0.1762], ["As", 0.1142, 0.125, 0.1321], ["As", 0.3858, 0.375, 0.1321], ["As", 0.1142, 0.625, 0.1321], ["As", 0.3858, 0.875, 0.1321], ["As", 0.6142, 0.125, 0.1321], ["As", 0.8858, 0.375, 0.1321], ["As", 0.6142, 0.625, 0.1321], ["As", 0.8858, 0.875, 0.1321], ["Al", 0.9971, 0.0014, 0.0917], ["In", 0.2437, 0.2597, 0.088], ["Al", 0.0056, 0.496, 0.0837], ["In", 0.2663, 0.7315, 0.09], ["Al", 0.4981, 0.0036, 0.0874], ["In", 0.7451, 0.257, 0.089], ["Al", 0.4951, 0.5068, 0.0904], ["In", 0.7517, 0.746, 0.084], ["As", 0.1172, 0.3684, 0.0376], ["As", 0.3909, 0.1418, 0.0427], ["As", 0.1184, 0.8647, 0.056], ["As", 0.4064, 0.6309, 0.0435], ["As", 0.6053, 0.3838, 0.0482], ["As", 0.8894, 0.1325, 0.05], ["As", 0.607, 0.8798, 0.0423], ["As", 0.8907, 0.6215, 0.0364], ["Al", 0.016, 0.1902, 0.994], ["In", 0.2329, 0.0124, 0.0177], ["Al", 0.9954, 0.787, 0.0037], ["In", 0.2781, 0.4941, 0.0022], ["Al", 0.4864, 0.2933, 0.9977], ["In", 0.7571, 0.0055, 0.007], ["Al", 0.5184, 0.77, 0.9867], ["In", 0.732, 0.4929, 0.998], ["Ta", 0.7705, 0.6252, 0.592], ["Ta", 0.4592, 0.6012, 0.5963], ["Ta", 0.15, 0.9569, 0.6436], ["O", 0.5419, 0.2948, 0.8964], ["Ta", 0.2432, 0.4544, 0.6621], ["N", 0.8928, 0.581, 0.8427], ["O", 0.1746, 0.3279, 0.5064], ["O", 0.9697, 0.3601, 0.8054], ["O", 0.4525, 0.0821, 0.9131], ["O", 0.7285, 0.6504, 0.5105], ["O", 0.0237, 0.2878, 0.9556], ["O", 0.2048, 0.6391, 0.9732], ["Ta", 0.3288, 0.1695, 0.6884], ["O", 0.1556, 0.8063, 0.6137], ["O", 0.4464, 0.0967, 0.6711], ["O", 0.011, 0.986, 0.6189], ["O", 0.0421, 0.7296, 0.8802], ["Ta", 0.0049, 0.2289, 0.7751], ["O", 0.9711, 0.1034, 0.8198], ["Ta", 0.2792, 0.0752, 0.7856], ["O", 0.0845, 0.8335, 0.9606], ["O", 0.5103, 0.593, 0.8972], ["N", 0.2807, 0.9292, 0.7622], ["O", 0.3753, 0.8032, 0.973], ["O", 0.6187, 0.2781, 0.6447], ["Ta", 0.6038, 0.1547, 0.9194], ["N", 0.5756, 0.1436, 0.4638], ["O", 0.6198, 0.1765, 0.7902], ["O", 0.0568, 0.6289, 0.6407], ["Ta", 0.3879, 0.8095, 0.7828], ["O", 0.6015, 0.6487, 0.6103], ["O", 0.0764, 0.6653, 0.4732], ["O", 0.0437, 0.2975, 0.7251], ["Ta", 0.4967, 0.2498, 0.4952], ["Ta", 0.6911, 0.9044, 0.905], ["O", 0.1743, 0.9375, 0.5359], ["O", 0.3264, 0.7967, 0.8328], ["O", 0.2014, 0.5869, 0.8205], ["O", 0.8147, 0.6448, 0.7175], ["O", 0.8488, 0.019, 0.5631], ["O", 0.7014, 0.7561, 0.8762], ["O", 0.9119, 0.8124, 0.6548], ["O", 0.1088, 0.4624, 0.8707], ["Ta", 0.6982, 0.2442, 0.7473], ["O", 0.3548, 0.4232, 0.8756], ["O", 0.76, 0.2306, 0.592], ["O", 0.8494, 0.8981, 0.9144], ["O", 0.1979, 0.0426, 0.8368], ["O", 0.0958, 0.0646, 0.9828], ["N", 0.6018, 0.3874, 0.4886], ["O", 0.5603, 0.3051, 0.722], ["O", 0.6271, 0.5023, 0.6827], ["O", 0.2359, 0.837, 0.4774], ["O", 0.4023, 0.9532, 0.4573], ["O", 0.5708, 0.5906, 0.4609], ["O", 0.7795, 0.7906, 0.5909], ["Ta", 0.0916, 0.8016, 0.5045], ["O", 0.5874, 0.8079, 0.9367], ["O", 0.5105, 0.4357, 0.6162], ["O", 0.7527, 0.2019, 0.9067], ["Ta", 0.6281, 0.3395, 0.5883], ["Ta", 0.5134, 0.386, 0.6766], ["O", 0.286, 0.9703, 0.613], ["O", 0.145, 0.8929, 0.6946], ["N", 0.0394, 0.0192, 0.8961], ["O", 0.4776, 0.5617, 0.5424], ["Ta", 0.4857, 0.4341, 0.9158], ["O", 0.3877, 0.935, 0.5393], ["Ta", 0.8766, 0.2862, 0.9322], ["Ta", 0.8796, 0.7105, 0.8731], ["O", 0.0397, 0.7131, 0.7244], ["O", 0.001, 0.785, 0.5537], ["O", 0.8832, 0.8434, 0.835], ["Ta", 0.0885, 0.1434, 0.8674], ["Ta", 0.893, 0.9658, 0.8013], ["O", 0.9823, 0.9224, 0.7576], ["O", 0.8094, 0.3433, 0.9771], ["O", 0.9323, 0.1917, 0.6558], ["O", 0.2592, 0.7184, 0.7492], ["O", 0.5797, 0.2075, 0.971], ["Ta", 0.9886, 0.3414, 0.6747], ["Ta", 0.9799, 0.9769, 0.9453], ["O", 0.3585, 0.1538, 0.5009], ["Ta", 0.7731, 0.1866, 0.6493], ["O", 0.2621, 0.6939, 0.8971], ["O", 0.8982, 0.1124, 0.9591], ["Ta", 0.1257, 0.8321, 0.748], ["O", 0.1739, 0.077, 0.4642], ["O", 0.404, 0.3529, 0.4607], ["Ta", 0.9465, 0.6758, 0.6802], ["Ta", 0.8608, 0.9216, 0.6087], ["O", 0.615, 0.6509, 0.98], ["Ta", 0.2401, 0.7692, 0.9454], ["O", 0.9718, 0.2922, 0.5596], ["O", 0.5256, 0.893, 0.7882], ["O", 0.9985, 0.9027, 0.4778], ["N", 0.4131, 0.402, 0.9658], ["O", 0.9759, 0.4603, 0.4905], ["Ta", 0.7769, 0.498, 0.7006], ["O", 0.3476, 0.1689, 0.7454], ["Ta", 0.2419, 0.423, 0.8375], ["O", 0.5357, 0.2607, 0.5534], ["Ta", 0.6201, 0.5302, 0.5149], ["O", 0.8629, 0.4232, 0.9018], ["Ta", 0.3256, 0.0452, 0.8821], ["O", 0.9204, 0.6023, 0.576], ["O", 0.1308, 0.1291, 0.7676], ["N", 0.6994, 0.4756, 0.5673], ["O", 0.7719, 0.0238, 0.6381], ["Ta", 0.0618, 0.4009, 0.5319], ["O", 0.3211, 0.5525, 0.6265], ["N", 0.6318, 0.0161, 0.8681], ["O", 0.4257, 0.5088, 0.7077], ["O", 0.7432, 0.9901, 0.7911], ["O", 0.9503, 0.4944, 0.694], ["N", 0.3498, 0.3288, 0.6706], ["O", 0.1141, 0.8091, 0.806], ["O", 0.8108, 0.5929, 0.6446], ["O", 0.8946, 0.8911, 0.9921], ["Ta", 0.3318, 0.561, 0.7482], ["Ta", 0.0761, 0.6681, 0.5848], ["Ta", 0.9579, 0.4368, 0.8564], ["O", 0.2728, 0.9189, 0.9094], ["O", 0.6425, 0.4787, 0.9366], ["O", 0.754, 0.3989, 0.7462], ["O", 0.2296, 0.1644, 0.8985], ["O", 0.122, 0.5189, 0.5635], ["N", 0.1131, 0.3799, 0.6431], ["Ta", 0.575, 0.0319, 0.8147], ["O", 0.7695, 0.2254, 0.5079], ["O", 0.4467, 0.6605, 0.7722], ["Ta", 0.8773, 0.1681, 0.5402], ["O", 0.8137, 0.6444, 0.9225], ["O", 0.1937, 0.1015, 0.6676], ["Ta", 0.2965, 0.9966, 0.4956], ["O", 0.2035, 0.7183, 0.5483], ["O", 0.857, 0.1923, 0.7598], ["Ta", 0.6475, 0.6436, 0.923], ["O", 0.8152, 0.3569, 0.6662], ["O", 0.7151, 0.1543, 0.7019], ["O", 0.6734, 0.0138, 0.9484], ["O", 0.9741, 0.123, 0.5009], ["Ta", 0.1778, 0.7202, 0.8476], ["O", 0.1815, 0.2795, 0.8274], ["O", 0.3223, 0.4431, 0.7861], ["O", 0.9829, 0.2625, 0.8782], ["N", 0.4143, 0.0666, 0.8268], ["O", 0.2056, 0.5204, 0.7123], ["Ta", 0.2858, 0.8543, 0.573], ["O", 0.3971, 0.748, 0.5925]]}, "structure_after_r2scan": {"lattice_angstrom": [[11.771, 0.0, 0.0], [0.0, 11.771, 0.0], [0.0, 0.0, 33.409]], "sites_fractional": [["Al", 0.027, 0.0369, 0.4572], ["In", 0.2416, 0.2551, 0.4477], ["Al", 0.0068, 0.5439, 0.4505], ["In", 0.2789, 0.7843, 0.4216], ["Al", 0.491, 0.0269, 0.4307], ["In", 0.7252, 0.2231, 0.4436], ["Al", 0.516, 0.4481, 0.4441], ["In", 0.692, 0.7064, 0.4351], ["As", 0.1089, 0.392, 0.4036], ["As", 0.3666, 0.1448, 0.3905], ["As", 0.1042, 0.8859, 0.3932], ["As", 0.3999, 0.6151, 0.3988], ["As", 0.625, 0.3608, 0.391], ["As", 0.8966, 0.1277, 0.4038], ["As", 0.6089, 0.8791, 0.3958], ["As", 0.8775, 0.6309, 0.4003], ["Al", 0.0016, 0.2572, 0.3563], ["In", 0.2468, 0.0001, 0.3504], ["Al", 0.0016, 0.7532, 0.3521], ["In", 0.2506, 0.5004, 0.3546], ["Al", 0.4977, 0.2499, 0.3497], ["In", 0.7612, 0.005, 0.355], ["Al", 0.4978, 0.7464, 0.3514], ["In", 0.7535, 0.5002, 0.352], ["As", 0.1142, 0.125, 0.3083], ["As", 0.3858, 0.375, 0.3083], ["As", 0.1142, 0.625, 0.3083], ["As", 0.3858, 0.875, 0.3083], ["As", 0.6142, 0.125, 0.3083], ["As", 0.8858, 0.375, 0.3083], ["As", 0.6142, 0.625, 0.3083], ["As", 0.8858, 0.875, 0.3083], ["Al", 0.0, 0.0, 0.2642], ["In", 0.25, 0.25, 0.2642], ["Al", 0.0, 0.5, 0.2642], ["In", 0.25, 0.75, 0.2642], ["Al", 0.5, 0.0, 0.2642], ["In", 0.75, 0.25, 0.2642], ["Al", 0.5, 0.5, 0.2642], ["In", 0.75, 0.75, 0.2642], ["As", 0.1142, 0.375, 0.2202], ["As", 0.3858, 0.125, 0.2202], ["As", 0.1142, 0.875, 0.2202], ["As", 0.3858, 0.625, 0.2202], ["As", 0.6142, 0.375, 0.2202], ["As", 0.8858, 0.125, 0.2202], ["As", 0.6142, 0.875, 0.2202], ["As", 0.8858, 0.625, 0.2202], ["Al", 0.0, 0.25, 0.1762], ["In", 0.25, 0.0, 0.1762], ["Al", 0.0, 0.75, 0.1762], ["In", 0.25, 0.5, 0.1762], ["Al", 0.5, 0.25, 0.1762], ["In", 0.75, 0.0, 0.1762], ["Al", 0.5, 0.75, 0.1762], ["In", 0.75, 0.5, 0.1762], ["As", 0.1142, 0.125, 0.1321], ["As", 0.3858, 0.375, 0.1321], ["As", 0.1142, 0.625, 0.1321], ["As", 0.3858, 0.875, 0.1321], ["As", 0.6142, 0.125, 0.1321], ["As", 0.8858, 0.375, 0.1321], ["As", 0.6142, 0.625, 0.1321], ["As", 0.8858, 0.875, 0.1321], ["Al", 0.9963, 0.0024, 0.0908], ["In", 0.248, 0.2537, 0.0885], ["Al", 0.0027, 0.4957, 0.0842], ["In", 0.2656, 0.7327, 0.0899], ["Al", 0.4996, 0.0004, 0.0868], ["In", 0.7477, 0.2536, 0.0886], ["Al", 0.4979, 0.5036, 0.0896], ["In", 0.7518, 0.7449, 0.084], ["As", 0.1209, 0.3662, 0.0385], ["As", 0.3884, 0.1348, 0.0413], ["As", 0.1153, 0.8624, 0.0551], ["As", 0.4056, 0.6291, 0.0432], ["As", 0.6035, 0.3756, 0.0472], ["As", 0.8884, 0.1307, 0.047], ["As", 0.6055, 0.8732, 0.0409], ["As", 0.8867, 0.6161, 0.0353], ["Al", 0.0307, 0.2025, 0.9978], ["In", 0.2301, 0.0058, 0.0148], ["Al", 0.9932, 0.781, 0.0036], ["In", 0.2814, 0.4881, 0.0018], ["Al", 0.4827, 0.2843, 0.9968], ["In", 0.7532, 0.0018, 0.0048], ["Al", 0.5148, 0.7575, 0.9861], ["In", 0.7266, 0.4856, 0.9962], ["Ta", 0.7678, 0.6115, 0.5854], ["Ta", 0.4605, 0.5727, 0.5952], ["Ta", 0.1573, 0.9335, 0.6432], ["O", 0.53, 0.2816, 0.8948], ["Ta", 0.2494, 0.4286, 0.6619], ["N", 0.8885, 0.5671, 0.842], ["O", 0.1769, 0.3207, 0.5048], ["O", 0.9487, 0.3424, 0.8042], ["O", 0.4468, 0.0661, 0.9101], ["O", 0.7266, 0.6307, 0.527], ["O", 0.0116, 0.2789, 0.9548], ["O", 0.2019, 0.6279, 0.9727], ["Ta", 0.3386, 0.1419, 0.6872], ["O", 0.1633, 0.7835, 0.6135], ["O", 0.4551, 0.0716, 0.6677], ["O", 0.0238, 0.9702, 0.6172], ["O", 0.0362, 0.7144, 0.8808], ["Ta", 0.012, 0.2137, 0.776], ["O", 0.9726, 0.0809, 0.8179], ["Ta", 0.2773, 0.0479, 0.7834], ["O", 0.0837, 0.8263, 0.961], ["O", 0.5, 0.5796, 0.8949], ["N", 0.2767, 0.9008, 0.7608], ["O", 0.3722, 0.7931, 0.9712], ["O", 0.6257, 0.2493, 0.6429], ["Ta", 0.5937, 0.1426, 0.9182], ["N", 0.5713, 0.1303, 0.4611], ["O", 0.62, 0.1523, 0.7872], ["O", 0.0661, 0.5982, 0.6389], ["Ta", 0.3858, 0.7826, 0.7816], ["O", 0.6027, 0.6234, 0.6079], ["O", 0.052, 0.6658, 0.4771], ["O", 0.0467, 0.2827, 0.7262], ["Ta", 0.4961, 0.2349, 0.4941], ["Ta", 0.687, 0.8905, 0.9041], ["O", 0.1752, 0.9336, 0.5373], ["O", 0.3238, 0.7687, 0.8313], ["O", 0.1913, 0.5649, 0.8218], ["O", 0.8162, 0.6194, 0.7123], ["O", 0.8639, 0.0025, 0.5565], ["O", 0.6949, 0.7412, 0.875], ["O", 0.9276, 0.7825, 0.6465], ["O", 0.0959, 0.4392, 0.8702], ["Ta", 0.7067, 0.2155, 0.7448], ["O", 0.3411, 0.4041, 0.874], ["O", 0.7679, 0.2033, 0.5898], ["O", 0.8441, 0.8833, 0.9135], ["O", 0.1945, 0.0251, 0.8346], ["O", 0.0876, 0.0667, 0.9816], ["N", 0.6034, 0.3715, 0.4865], ["O", 0.5655, 0.2742, 0.7189], ["O", 0.6255, 0.4764, 0.6802], ["O", 0.2213, 0.8308, 0.4783], ["O", 0.386, 0.9381, 0.4524], ["O", 0.5919, 0.5793, 0.4627], ["O", 0.7769, 0.7755, 0.589], ["Ta", 0.0789, 0.8014, 0.5062], ["O", 0.5824, 0.793, 0.9357], ["O", 0.5137, 0.4058, 0.6138], ["O", 0.7396, 0.1886, 0.9032], ["Ta", 0.6329, 0.3083, 0.5869], ["Ta", 0.5187, 0.355, 0.6742], ["O", 0.2968, 0.9425, 0.6128], ["O", 0.1471, 0.8684, 0.6939], ["N", 0.0345, 0.9976, 0.8952], ["O", 0.4754, 0.5288, 0.5412], ["Ta", 0.4764, 0.4211, 0.9141], ["O", 0.3876, 0.9137, 0.5355], ["Ta", 0.8649, 0.2674, 0.9313], ["Ta", 0.8737, 0.6954, 0.8732], ["O", 0.0374, 0.689, 0.721], ["O", 0.9944, 0.7936, 0.5595], ["O", 0.8798, 0.826, 0.8338], ["Ta", 0.0791, 0.1221, 0.8665], ["Ta", 0.8913, 0.9449, 0.7988], ["O", 0.9808, 0.8966, 0.7556], ["O", 0.7954, 0.3326, 0.9742], ["O", 0.9413, 0.1663, 0.6568], ["O", 0.2565, 0.6904, 0.7485], ["O", 0.5728, 0.196, 0.9697], ["Ta", 0.9946, 0.3184, 0.674], ["Ta", 0.9741, 0.9722, 0.9461], ["O", 0.3589, 0.1395, 0.5003], ["Ta", 0.7849, 0.1551, 0.6468], ["O", 0.2559, 0.6781, 0.8973], ["O", 0.8793, 0.0972, 0.9539], ["Ta", 0.1219, 0.8046, 0.7464], ["O", 0.1737, 0.0708, 0.4632], ["O", 0.4054, 0.3452, 0.4603], ["Ta", 0.9472, 0.6491, 0.6755], ["Ta", 0.882, 0.8956, 0.5989], ["O", 0.6072, 0.6355, 0.9784], ["Ta", 0.2354, 0.7583, 0.9451], ["O", 0.9726, 0.2824, 0.5577], ["O", 0.5232, 0.8679, 0.7865], ["O", 0.9907, 0.9049, 0.4791], ["N", 0.4072, 0.391, 0.9647], ["O", 0.9752, 0.4509, 0.49], ["Ta", 0.7793, 0.473, 0.6945], ["O", 0.3565, 0.1356, 0.7441], ["Ta", 0.2275, 0.4035, 0.8365], ["O", 0.5395, 0.2321, 0.5511], ["Ta", 0.6231, 0.5071, 0.5175], ["O", 0.846, 0.4003, 0.898], ["Ta", 0.3197, 0.0286, 0.8793], ["O", 0.9244, 0.5945, 0.5725], ["O", 0.1335, 0.1085, 0.7647], ["N", 0.7026, 0.4432, 0.5666], ["O", 0.7932, 0.9998, 0.6316], ["Ta", 0.0634, 0.3912, 0.5309], ["O", 0.3256, 0.5272, 0.6258], ["N", 0.6297, 0.9971, 0.8648], ["O", 0.4237, 0.4793, 0.7056], ["O", 0.7419, 0.9671, 0.7874], ["O", 0.9549, 0.4713, 0.6909], ["N", 0.3549, 0.3009, 0.669], ["O", 0.1104, 0.784, 0.8047], ["O", 0.8156, 0.5681, 0.6399], ["O", 0.8915, 0.8834, 0.9906], ["Ta", 0.332, 0.5349, 0.7465], ["Ta", 0.074, 0.6534, 0.5852], ["Ta", 0.9444, 0.418, 0.8546], ["O", 0.2672, 0.9024, 0.9066], ["O", 0.6317, 0.4649, 0.9341], ["O", 0.758, 0.3701, 0.7397], ["O", 0.2238, 0.1503, 0.8947], ["O", 0.1255, 0.5082, 0.5629], ["N", 0.1206, 0.3526, 0.6422], ["Ta", 0.5732, 0.009, 0.8118], ["O", 0.7665, 0.2099, 0.5064], ["O", 0.4462, 0.6346, 0.7697], ["Ta", 0.8803, 0.1575, 0.5372], ["O", 0.8055, 0.6262, 0.9214], ["O", 0.2035, 0.0775, 0.6664], ["Ta", 0.2892, 0.9875, 0.4959], ["O", 0.1917, 0.7114, 0.5456], ["O", 0.8642, 0.1692, 0.759], ["Ta", 0.6372, 0.6304, 0.9208], ["O", 0.824, 0.3344, 0.6605], ["O", 0.7251, 0.1255, 0.6995], ["O", 0.6628, 0.0011, 0.9463], ["O", 0.9762, 0.1265, 0.4959], ["Ta", 0.1718, 0.7006, 0.8482], ["O", 0.1548, 0.264, 0.8207], ["O", 0.3119, 0.422, 0.7855], ["O", 0.9741, 0.2396, 0.8781], ["N", 0.4113, 0.0438, 0.8249], ["O", 0.2048, 0.4957, 0.7106], ["Ta", 0.2902, 0.834, 0.5711], ["O", 0.396, 0.7176, 0.5864]]}, "definitions": "The barrier for holes is the channel's valence edge less the insulator's, and that for electrons is the insulator's conduction edge less the channel's. By our own rule, the glass's valence edge passes over one filled level for every 20 anions, which in oxides usually puts it 0.2 to 0.7 eV under the highest, and with nitrogen can put it further. Its conduction edge passes over up to as many empty levels that are spread over fewer than ten atoms.", "run_times": ["r²SCAN and HSE06 on the channel's crystal in our DFT code (8 atoms): 322 s on 16 vCPUs (Intel Xeon).", "melt, quench and vibrations of the glass with PET-MAD, 6 runs (98 atoms): 808 to 2,066 s each on 4 vCPUs (AMD EPYC, Intel Xeon).", "r²SCAN relaxation of the glass in our DFT code, 6 runs (98 atoms): 106 to 384 s each on 16 vCPUs (AMD EPYC).", "levels of the glass in our DFT code, once with HSE06 and twice with dielectric-dependent PBE0, 6 runs (98 atoms): 179 to 394 s each on 16 vCPUs (AMD EPYC).", "melt and quench of the insulator on the channel with PET-MAD, 10 runs (238 atoms): 476 to 2,633 s each on 16 vCPUs (AMD EPYC, Intel Xeon).", "r²SCAN relaxation of the stack in our DFT code, 10 runs (238 atoms): 309 to 693 s each on 16 vCPUs (AMD EPYC, Intel Xeon)."]}